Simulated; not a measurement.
{"formula": "Mg2Zn3Sn", "space_group": "P6_3/mmc", "property": "relaxed structure and formation energy", "method": {"name": "r²SCAN", "program": "dft", "known_error": "On alloys and other crystals with few anions or none in our tests, it missed measured formation enthalpies by 0.05 eV per atom and volumes by 1.5% on average. Its competing phases and elements may have used any of our builds. Put on one zero, their energies agreed within 0.13 meV per atom in nine of ten, but about one magnetic run in fifty ended in another state."}, "notes": ["The values with spin–orbit coupling rest on a further run, with no atom moved. All the others leave it out.", "The hull is built from a list of measured and predicted phases of these elements, in the same method. Most of those were relaxed by a learned potential and then loosely by DFT, which in a few left the potential's cell as it was.", "The states at the Fermi level are averaged over about 0.1 eV.", "The formation energy is relative to hcp Mg, hcp Zn and grey Sn.", "Our list of phases has no other structure of this formula, so none was compared.", "r²SCAN puts grey tin, the reference for Sn, about 0.1 eV per atom too far below white tin, the metal (against the real difference in Mehl et al., arXiv:2010.07168). So a metal's formation energy can be about 0.1 eV too high for each Sn atom, as our fit to measured intermetallics also finds, with a wide scatter. That changes its energy above the hull only where elemental Sn is a competing phase."], "caution": "Some of these results are doubtful; see the notes after them.", "structure": {"cell": {"a": 5.006, "c": 10.681}, "sites": [["Mg", "4f", "1/3", "2/3", 0.1017], ["Zn", "6h", 0.8319, 0.6638, 0.25], ["Sn", "2a", 0, 0, 0]], "relaxed_in": "r²SCAN", "before_relaxation": {"source": "a calculated one from the Alexandria database", "space_group": "P6_3/mmc", "cell": {"a": 5.409, "c": 9.181}, "sites": [["Mg", "4f", "1/3", "2/3", 0.0788], ["Zn", "6h", 0.823, 0.646, 0.25], ["Sn", "2a", 0, 0, 0]]}}, "values": {"formation_energy_eV_per_atom": -0.074, "energy_above_hull_meV_per_atom": 82, "cohesive_energy_eV_per_atom": 1.92, "band_gap_eV": 0.0, "states_at_fermi_level_per_eV_per_atom": 0.3, "unenhanced_sommerfeld_coefficient_mJ_per_K2_per_mol_of_atoms": 0.7, "density_g_per_cm3": 5.21, "volume_Å3_per_atom": 19.31, "magnetic_order": "none", "formation_energy_with_spin_orbit_eV_per_atom": -0.074, "band_gap_with_spin_orbit_eV": 0.0, "states_at_fermi_level_with_spin_orbit_per_eV_per_atom": 0.3, "dimensions_of_bonding": 3, "is_polar": false, "nearest_neighbours_Å": {"Zn–Zn": 2.48, "Mg–Zn": 2.96, "Zn–Sn": 3.04}, "neighbours": {"Mg": "6 Zn at 2.96 Å, 3 Sn at 3.09 Å and 4 Mg (1 at 3.17 and 3 at 3.62 Å)", "Zn": "4 Zn (2 at 2.48 and 2 at 2.52 Å), 4 Mg at 2.96 Å and 2 Sn at 3.04 Å", "Sn": "6 Zn at 3.04 Å and 6 Mg at 3.09 Å [distorted icosahedron]"}, "lowest_mixture_of_other_formulas": [{"formula": "MgZn2", "space_group": "P6_3/mmc", "share_of_atoms": 0.75, "formation_energy_eV_per_atom": -0.165, "structure_is_from": "the Materials Project"}, {"formula": "Mg2Sn", "space_group": "Fm-3m", "share_of_atoms": 0.125, "formation_energy_eV_per_atom": -0.26, "structure_is_from": "the Materials Project"}, {"formula": "Sn", "share_of_atoms": 0.125}], "energy_above_that_mixture_meV_per_atom": 82}, "notes_on_the_results": {"notes": ["DFT reaches this structure both by itself and after a learned potential has taken the relaxation's first steps. No distortion of lower symmetry was looked for, except any that an order of spins or orbitals brings, so the crystal may be unstable against one.", "The crystal's relaxation moved far from the starting structure.", "No lower state came from starting with parallel spins."]}, "run_times": {"relaxation_and_ground_state": ["The learned potential PET-MAD, first guess at the structure, which DFT may not use (12 atoms): 11 s on 4 vCPUs (AMD EPYC).", "r²SCAN single point, 6 runs (12 atoms): from 9 s (196 k-points, light settings) to 17 s (500 k-points) on 4 vCPUs (Intel Xeon), summing to 81 s.", "r²SCAN relaxation, 4 runs (12 atoms): from 9 s (196 k-points, 9 steps) to 11 s (256 k-points, 8 steps) on 16 vCPUs (AMD EPYC), summing to 39 s.", "r²SCAN relaxation (12 atoms, 75 k-points, 5 steps): 7 s on 4 vCPUs (Intel Xeon).", "r²SCAN single point with band energies (12 atoms, 256 k-points, bands at 104 k-points): 8 s on 16 vCPUs (AMD EPYC).", "r²SCAN single point with density of states (12 atoms, 108 k-points, 864-point k-mesh for the density of states): 13 s on 4 vCPUs (Intel Xeon).", "r²SCAN+SOC single point with density of states (12 atoms, 108 k-points, 864-point k-mesh for the density of states): 17 s on 16 vCPUs (AMD EPYC).", "Together these used 25 vCPU-minutes."]}}